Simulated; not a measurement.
{"what": "The passage of one Bi atom through monolayer 1H-MoSe₂ with two Se vacancies, one in each face and as close as they can be.", "series": ["Metals through monolayer 1H-MoSe₂ with two Se vacancies, one in each face and as close as they can be (the metal changes)", "Bi through openings in monolayer 1H-MoSe₂ (the opening changes)", "Bi through sheets with two chalcogen vacancies, one in each face and as close as they can be (the sheet changes)"], "method": "Plane-wave PAW DFT in our DFT code, with a smooth cutoff about 450 eV, Gaussian smearing of 0.01 eV, a dipole correction and a search for lower electronic states at each minimum and top. Structures, and every value that names no other method, are from r²SCAN+rVV10 on Γ alone, at its own lattice constant. The values of HSE06+rVV10, rev-vdW-DF2, RPBE are single points at those structures, and not their own minima or saddles. HSE06's rVV10 has our DFT code's own fitted damping. RPBE has no dispersion. Each value under energies includes the change that r²SCAN+rVV10 gave on a Γ-centred 3×3 k-mesh. The periodic cell is neutral, with one guest, and the sheet free-standing, with no substrate, metal film or field. Energies are static, with no zero-point or thermal terms, and with collinear spin and no spin–orbit coupling.", "search": "The learned potential PET-MAD-S 1.6 proposed the structures: it dropped the atom on up to ten spots of each face (or of one, where they're alike) and put it at 16 random places in the sheet, all within 2.5 Å of the defect's middle, and relaxed 9 ways through, of which 2 had their minima relaxed in DFT. The minima and tops given here were then relaxed in r²SCAN+rVV10, with every atom free and the cell fixed, the tops by a climbing elastic band. The atom was also dropped into the widest channel in r²SCAN+rVV10 itself. The path is the lowest over all those hops, which may be joined through copies by symmetry. Hops that looked far lower than the highest weren't climbed. No path was tried on which the atom stays behind in place of one of the sheet's, so a lower route may exist.", "lab_check": "The barriers are unchecked, as we found no measured one for a metal's passage through a known opening. Against related measurements, mostly on supported sheets or bulk crystals, r²SCAN+rVV10 missed two of our marks. Taking a top under the free atom's energy plus 0.3 eV as passable, it gave 4 of 5 reported outcomes (3 of them inferred with DFT's help), but not the only one that was blocked, Au at bilayer silica. For K on graphene it gave a binding 46% (0.46 eV) stronger, and a height just over 7% lower, than those on graphite, against marks of 25% and 7%. It met our marks on 6 bond lengths in graphene's holes (1.2% off on average; 4 are EXAFS fits of N-doped carbon powders) and on adatoms' sites and magnetism (5 of 6 right, but not Co's site).", "known_errors": "The search can miss a lower path or minimum. A second one, with other random starts and twice the effort, moved 5 of 58 random cases' barriers by over 0.1 eV: one down by 0.4 eV (53%), and four up by 8 to 14%. Another learned potential led DFT to a barrier over 0.1 eV lower in 2 of 27 (by 4 to 5%), and to such a deeper minimum in 1 of 28 (by 7% of its binding). Cells about twice as large moved 10 barriers by 0.05 eV on average (1.5% of their mean, but 45% of the smallest), and their binding energies by up to 7%, though the cases that depend most on the k-mesh weren't among them. In 4 cases VASP, on the same structures, differed by up to 0.02 eV in the barrier (at most 8%) and up to 0.13 eV in the binding energy (29% of that one).", "definitions": "A minimum counts if the guest has pulled none of the sheet's atoms from its place and lies within 3.3 Å of the defect's axis, or else only where no other was found. A landing is the lowest such one that an atom dropped from that side relaxed into, which can lie within the sheet, or at which the proposed paths stopped at over 2.2 Å from the middle on that side, if the way from there has the same top. A barrier is the path's top over that landing, so it leaves out the energy to get away again afterwards. The binding energy is the free atom's and the empty sheet's, less that of the deepest minimum that counts, which needn't lie on the path. A height is over the sheet's middle plane, as that lies about the atom. The solid metal is rhombohedral Bi.", "empty_sheet": {"cell": "Mo27Se52", "unstrained_lattice_constant_A": 3.304, "faces_are_alike": true, "widest_straight_channel_radius_to_the_nuclei_A": 1.78, "cell_moment_muB": {"r²SCAN+rVV10": 0.0, "HSE06+rVV10": 0.0, "rev-vdW-DF2": 0.0, "RPBE": 0.0}, "highest_filled_and_lowest_empty_level_from_the_upper_vacuum_eV": {"r²SCAN+rVV10": [-5.6, -4.43], "HSE06+rVV10": [-5.84, -4.25]}, "about": "This is the lowest form that was found from starts near the plain cut. One whose atoms have hopped to other sites could be lower.", "largest_move_as_the_opening_relaxed_A": 0.28}, "free_atom_moment_muB": {"r²SCAN+rVV10": 3.0, "HSE06+rVV10": 3.0, "rev-vdW-DF2": 3.0, "RPBE": 3.0}, "energies": {"barrier_from_above_eV": {"r²SCAN+rVV10": 2.47, "HSE06+rVV10": 2.03, "rev-vdW-DF2": 2.55, "RPBE": 2.77}, "binding_energy_eV": {"r²SCAN+rVV10": 2.58, "HSE06+rVV10": 3.13, "rev-vdW-DF2": 2.77, "RPBE": 1.77}, "top_over_the_free_atom_eV": {"r²SCAN+rVV10": -0.11, "HSE06+rVV10": -1.1, "rev-vdW-DF2": -0.23, "RPBE": 1.0}, "deepest_minimum_over_the_solid_metal_eV": {"r²SCAN+rVV10": -0.03}, "top_over_the_solid_metal_eV": {"r²SCAN+rVV10": 2.44}, "deepest_minimum_over_an_adatom_on_the_perfect_sheet_eV": {"r²SCAN+rVV10": -2.25, "HSE06+rVV10": -2.73, "rev-vdW-DF2": -2.38, "RPBE": -1.81}, "top_over_an_adatom_on_the_perfect_sheet_eV": {"r²SCAN+rVV10": 0.22, "HSE06+rVV10": -0.71, "rev-vdW-DF2": 0.17, "RPBE": 0.96}}, "agreement": {"barrier_from_above": "The 4 functionals span 0.74 eV (30% of r²SCAN+rVV10's value), and agree on the sign.", "binding_energy": "The 4 functionals span 1.36 eV (53% of r²SCAN+rVV10's value), and agree on the sign.", "top_over_the_free_atom": "The 4 functionals span 2.10 eV (1909% of r²SCAN+rVV10's value), and differ in sign."}, "rates": {"about": "log₁₀ of the passages a second of an atom at the upper landing, by Arrhenius's law with an assumed, and not calculated, attempt frequency of 10¹³ per second. It leaves out getting away on the far side, and the atom's leaving by easier ways.", "at_100_C": {"r²SCAN+rVV10": -20.4, "HSE06+rVV10": -14.4, "rev-vdW-DF2": -21.4, "RPBE": -24.4, "spread_in_decades": 10.0}, "at_400_C": {"r²SCAN+rVV10": -5.5, "HSE06+rVV10": -2.2, "rev-vdW-DF2": -6.1, "RPBE": -7.7, "spread_in_decades": 5.5}}, "landing_from_above": {"height_A": 2.26, "nearest_neighbours_A": {"Mo": [2.85, 2.85, 2.85]}, "guest_hirshfeld_moment_muB": 0.23, "guest_bader_charge_e": 0.21, "largest_move_of_a_sheet_atom_A": 0.23, "cell_moment_muB": {"r²SCAN+rVV10": 1.0, "HSE06+rVV10": 1.0, "rev-vdW-DF2": 1.0, "RPBE": 1.0}, "highest_filled_and_lowest_empty_level_from_the_upper_vacuum_eV": {"r²SCAN+rVV10": [-5.27, -4.91], "HSE06+rVV10": [-5.51, -4.83]}}, "top_of_the_path": {"height_A": 1.18, "nearest_neighbours_A": {"Mo": [2.68, 2.68, 2.92]}, "guest_hirshfeld_moment_muB": 0.03, "guest_bader_charge_e": -0.08, "sheet_bonds_opened": ["Mo–Mo from 2.82 to 4.68 Å", "Mo–Mo from 2.82 to 4.68 Å", "Mo–Mo from 2.82 to 3.56 Å"], "sheet_bonds_made": ["Mo–Mo from 3.49 to 2.57 Å", "Mo–Mo from 3.49 to 2.57 Å", "Mo–Se from 4.40 to 2.69 Å", "Mo–Se from 4.40 to 2.83 Å"], "largest_move_of_a_sheet_atom_A": 1.62, "cell_moment_muB": {"r²SCAN+rVV10": 1.0, "HSE06+rVV10": 1.0, "rev-vdW-DF2": 1.0, "RPBE": 1.0}, "highest_filled_and_lowest_empty_level_from_the_upper_vacuum_eV": {"r²SCAN+rVV10": [-5.09, -4.76], "HSE06+rVV10": [-5.39, -4.63]}, "energy_of_bending_the_sheet_alone_eV": 3.76}, "path": {"about": "From above to below, in r²SCAN+rVV10, without the finer mesh. Energies count from the landing from above, and the images' include the smearing's entropy.", "steps": [{"minimum_eV": 0.0, "height_A": 2.26, "nearest_neighbours_A": {"Mo": [2.85, 2.85, 2.85]}}, {"hop": "climbed", "top_eV": 2.44, "images_height_A": [2.26, 1.97, 1.72, 1.18, 0.36, -0.35], "images_eV": [0.0, 1.13, 2.37, 2.44, 2.3, 2.3], "images_cell_moment_muB": [1.0, 1.0, 1.0, 1.0, 1.0, 1.0]}, {"minimum_eV": 2.3, "height_A": -0.35, "nearest_neighbours_A": {"Mo": [2.61, 2.61, 2.7]}}, {"hop": "climbed", "top_eV": 2.44, "images_height_A": [-0.35, -0.67, -1.18, -1.72, -1.99, -2.26], "images_eV": [2.3, 2.35, 2.44, 2.36, 1.06, 0.0], "images_cell_moment_muB": [1.0, 1.0, 1.0, 1.0, 1.0, 1.0]}, {"minimum_eV": 0.0, "height_A": -2.26, "nearest_neighbours_A": {"Mo": [2.85, 2.85, 2.85]}}], "crosses_this_far_from_the_axis_A": 0.7, "higher_paths_tops_eV": [3.37]}, "structures": {"about": "Cartesian positions in Å, from r²SCAN+rVV10, of the guest and of 24 of the sheet's atoms about its way.", "cell": [[14.866, 8.583, 0.0], [-14.866, 8.583, 0.0], [0.0, 0.0, 17.0]], "empty": ["Mo 3.24 -1.87 0.00", "Mo 1.41 0.81 0.00", "Se 3.15 0.02 1.65", "Se 3.15 0.02 -1.65", "Mo 4.89 0.96 0.00", "Mo -1.41 0.81 0.00", "Mo -3.28 3.76 0.00", "Se -1.59 2.72 1.65", "Se -1.59 2.72 -1.65", "Mo 0.00 3.74 0.00", "Se 1.59 2.72 1.65", "Se 1.59 2.72 -1.65", "Mo 3.28 3.76 0.00", "Mo -1.62 -4.72 0.00", "Mo -3.24 -1.87 0.00", "Se -1.56 -2.74 1.65", "Se -1.56 -2.74 -1.65", "Mo 1.62 -4.72 0.00", "Mo 0.00 -1.63 0.00", "Se 1.56 -2.74 1.65", "Se 1.56 -2.74 -1.65", "Mo -4.89 0.96 0.00", "Se -3.15 0.02 1.65", "Se -3.15 0.02 -1.65"], "landing_from_above": ["Bi 0.03 0.02 2.32", "Mo 3.27 -1.87 0.05", "Mo 1.59 0.92 0.11", "Se 3.31 0.03 1.71", "Se 3.20 0.01 -1.61", "Mo 4.94 0.96 0.00", "Mo -1.54 0.82 0.08", "Mo -3.28 3.77 0.00", "Se -1.63 2.79 1.69", "Se -1.57 2.72 -1.60", "Mo 0.02 3.77 0.05", "Se 1.68 2.85 1.71", "Se 1.61 2.77 -1.61", "Mo 3.30 3.80 0.00", "Mo -1.65 -4.75 -0.01", "Mo -3.28 -1.90 0.03", "Se -1.64 -2.85 1.69", "Se -1.60 -2.77 -1.62", "Mo 1.62 -4.73 0.00", "Mo -0.06 -1.74 0.08", "Se 1.60 -2.81 1.69", "Se 1.57 -2.72 -1.60", "Mo -4.94 0.95 -0.01", "Se -3.29 0.00 1.69", "Se -3.20 0.00 -1.62"], "top_of_the_path": ["Bi 0.43 0.25 1.26", "Mo 3.34 -2.04 0.08", "Mo 2.80 1.62 0.23", "Se 3.57 -0.21 1.83", "Se 3.31 -0.11 -1.53", "Mo 5.19 0.68 0.05", "Mo -1.83 0.99 0.03", "Mo -3.32 3.82 -0.02", "Se -1.73 2.90 1.70", "Se -1.64 2.83 -1.65", "Mo -0.10 3.91 0.08", "Se 1.60 3.19 1.83", "Se 1.56 2.92 -1.53", "Mo 3.18 4.15 0.05", "Mo -1.72 -4.76 -0.04", "Mo -3.28 -1.90 -0.01", "Se -1.68 -2.89 1.70", "Se -1.68 -2.84 -1.70", "Mo 1.65 -4.79 -0.02", "Mo -0.06 -2.08 0.03", "Se 1.65 -2.95 1.70", "Se 1.63 -2.84 -1.65", "Mo -4.98 0.89 -0.04", "Se -3.35 -0.01 1.70", "Se -3.30 -0.03 -1.70"]}, "run_times": ["relaxation with r²SCAN+rVV10 in our DFT code (3 atoms): 7 s on 8 vCPUs (AMD EPYC).", "starting structures, relaxed by the learned potential PET-MAD-S 1.6 (79 atoms): 41 s on 4 vCPUs (AMD EPYC).", "r²SCAN+rVV10 relaxations in our DFT code, with searches for lower electronic states, 18 runs (79 to 80 atoms): 153 to 537 s each on 16 vCPUs (AMD EPYC, Intel Xeon).", "a search for resting places and paths, by the learned potential PET-MAD-S 1.6 (80 atoms): 822 s on 8 vCPUs (AMD EPYC).", "r²SCAN+rVV10 climbing elastic band in our DFT code, with a search for lower electronic states at its top, 4 runs (80 atoms): 1,682 to 3,162 s each on 16 vCPUs (AMD EPYC, Intel Xeon).", "single points in our DFT code, with searches for lower electronic states, by r²SCAN+rVV10, rev-vdW-DF2, RPBE, 4 runs (1 to 80 atoms): 51 to 687 s each on 16 vCPUs (AMD EPYC).", "HSE06+rVV10 single point in our DFT code, started from r²SCAN+rVV10's, with searches for lower electronic states, 4 runs (1 to 80 atoms): 17 to 95 s each on one H200.", "single points in our DFT code, with searches for lower electronic states, by r²SCAN+rVV10 (79 atoms): 701 s on 16 vCPUs (AMD EPYC).", "r²SCAN+rVV10 relaxation of the solid metal in our DFT code (2 atoms): 22 s on 8 vCPUs (AMD EPYC)."]}